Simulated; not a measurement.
{"formula": "CsAgPaTe4", "space_group": "P2_1/m", "property": "band gap", "method": {"name": "HSE06, without phonons or spin–orbit coupling, but for the values that name the coupling", "program": "dft", "known_error": "In our tests HSE06 closed several narrow gaps, of up to 0.3 eV, and an optical one of 0.75 eV. A zero can also be false where the real crystal has a lower symmetry."}, "notes": ["The calculation keeps the crystal's symmetry, so it could miss a gap that needs orbitals or charges to order, or atoms to pair.", "The remaining notes are on the crystal's structure and ground state.", "Few compounds of Pa have been made, so a missing competing phase is likelier than usual.", "DFT can miss strong correlation in the 5f bands of protactinium, so the real states at the Fermi level may be quite different."], "structure": {"cell": {"a": 7.691, "b": 6.301, "c": 10.445, "beta": 110.38}, "sites": [["Cs", "2e", 0.1977, 0.25, 0.0489], ["Ag", "2e", 0.7311, 0.25, 0.685], ["Pa", "2e", 0.2755, 0.25, 0.5606], ["Te", "2e", 0.5321, 0.25, 0.8499], ["Te", "2e", 0.5565, 0.25, 0.407], ["Te", "4f", 0.0294, 0.5102, 0.6904]], "relaxed_in": "r²SCAN+rVV10", "starting_structure": "a calculated one from the Alexandria database"}, "values": {"band_gap_eV": 0.0, "band_gap_with_spin_orbit_eV": 0.0}, "ground_state": {"method": "r²SCAN+rVV10", "program": "dft", "energy_above_hull_meV_per_atom": 41, "band_gap_eV": 0.0, "band_gap_with_spin_orbit_eV": 0.0, "magnetic_order": "none"}, "notes_on_the_results": {"notes": ["When HSE06 is made self-consistent with spin–orbit coupling, there is still no gap.", "The remaining notes are on the crystal's structure and ground state.", "Spin–orbit coupling takes the ground state's density of states at the Fermi level from 0.19 to 0.33 per eV per atom."]}, "run_times": {"this_property": ["HSE06 single point with band energies (14 atoms, 36 k-points, bands at 7 k-points): 4.5 min on 32 vCPUs (Intel Xeon).", "HSE06 single point (14 atoms, 36 k-points): 2.7 min on 32 vCPUs (Intel Xeon).", "r²SCAN+SOC single point with band energies (14 atoms, 72 k-points, with a search for the band edges over many further k-points): 50 s on 16 vCPUs (Intel Xeon).", "HSE06+SOC single point with band energies (14 atoms, 36 k-points, bands at 1 k-point): 2.8 h on 16 vCPUs (Intel Xeon).", "r²SCAN single point (14 atoms, 24 k-points): 18 s on 4 vCPUs (Intel Xeon).", "r²SCAN single point (14 atoms, 192 k-points): 10 s on 16 vCPUs (AMD EPYC).", "r²SCAN single point with band energies (14 atoms, 96 k-points, bands at 168 k-points): 53 s on 16 vCPUs (Intel Xeon).", "Together these used 49 vCPU-hours."]}}